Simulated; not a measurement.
{"formula": "Li2Hg2IrO6", "space_group": "C2/m", "property": "effective masses", "method": {"name": "r²SCAN without spin–orbit coupling or phonons, as the bare bands' conductivity masses, averaged over each edge's carriers at 300 K", "program": "The DFT code and BoltzTraP2 26.3.1", "known_error": "Our tests don't cover masses that fail their checks, or that are from a gap under 0.1 eV."}, "notes": ["Carrier masses, by BoltzTraP2 on the DFT code's bands in r²SCAN without spin–orbit coupling, whose gap is 0.07 eV. They are averaged over the carriers in all of a band edge's valleys at 300 K, with one relaxation time, and over magnetic domains. Below, k is in the reciprocal axes of the conventional cell. The figures in these notes are only a guide, and aren't given as values.", "The remaining notes are on the crystal's structure and ground state.", "The ground state's two gaps alone don't show whether spin–orbit coupling has inverted the bands.", "The magnetic orders were compared without spin–orbit coupling, which is strong on Ir, and can change which is lowest.", "r²SCAN can choose the wrong magnetic order, or give one to a crystal that really has none."], "caution": "Some of these results are doubtful; see the notes after them.", "values": {"electron_mass_mₑ": null, "hole_mass_mₑ": null}, "structure": {"cell": {"a": 5.047, "b": 9.609, "c": 6.543, "beta": 118.43}, "sites": [["Li", "4g", 0, 0.3235, 0], ["Hg", "4h", 0, 0.1488, 0.5], ["Ir", "2a", 0, 0, 0], ["O", "4i", 0.4065, 0, 0.1738], ["O", "8j", 0.0393, 0.159, 0.819]], "relaxed_in": "r²SCAN", "starting_structure": "a calculated one from the Alexandria database"}, "ground_state": {"method": "r²SCAN", "program": "dft", "energy_above_hull_meV_per_atom": 68, "magnetic_order": "ferromagnetic", "kind_of_order_is_decided_in_this_method": false}, "notes_on_the_results": {"notes": ["Electrons, whose edge lies at a point near k = (0.13, 0.96, −0.42): 3.22 mₑ at 2° from [10−1], 4.65 along b and 8.26 at 14° from [101], with a harmonic mean of 4.64. Their density-of-states mass, that of one band with both spins which would hold as many carriers as all their valleys do, is 3.85 mₑ. At the edge's own wavevector, the next band of its spin lies 1.75 eV higher. Among the states within 0.1 eV of the edge, that vertical distance falls to about 1.64 eV. The other spin's edge lies about 0.30 eV higher.", "Holes, whose edge lies at the zone-boundary point k = (0.5, 0.5, −0.5): 1.94 mₑ at 8° from [101], 5.49 along b and 5.59 at 9° from [10−1], with a harmonic mean of 3.42. Their density-of-states mass, that of one band with both spins which would hold as many carriers as all their valleys do, is 3.61 mₑ. At the edge's own wavevector, the next band of its spin lies 0.87 eV lower. Among the states within 0.1 eV of the edge, that vertical distance falls to about 0.68 eV. The other spin's edge lies about 0.57 eV lower.", "With a gap under 0.1 eV the masses are unsure, since a slight error in the levels could close it, or change a light mass greatly.", "The remaining notes are on the crystal's structure and ground state.", "The magnetic order is undecided, since an order that lay near or below parallel spins in rougher runs has no final run on this structure.", "A distortion to a lower symmetry strains the crystal by up to 0.5% and shifts atoms by up to 0.03 Å, which is averaged out in the structure that is given.", "Without a U, the gap in r²SCAN of a compound with moments on an open d shell can be several times too narrow."]}, "run_times": {"this_property": ["r²SCAN single point with band energies, 6 runs (11 atoms, 693 k-points, spin-polarised): from 19 s (bands at 1 k-point) to 1.7 min (bands at 196 k-points) on 16 vCPUs, summing to 5.9 min.", "BoltzTraP2, band interpolation and Boltzmann transport (11 atoms, 3 bands, 720 irreducible k-points): 16 s on 4 vCPUs (AMD EPYC).", "Together these used 95 vCPU-minutes."]}}